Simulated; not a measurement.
{"step": "CH3C(CH2)NH2* → CH2C(CH2)NH2* + H*", "face": "θ-CuAl₂(001)", "about": "Part of a network of reactions for the thermal atomic layer deposition of CuAl2 on itself. The slab was cut from the crystal at rev-vdW-DF2's lattice (a = 6.044, c = 4.870 Å), and is 7.1 Å thick, with its lowest 55% of atoms held and Al outermost. In rev-vdW-DF2 it had the lowest surface energy of 29 endings of 9 low-index faces that aren't polar, each in its smallest cell, at chemical potentials midway between those of the film's equilibria with its two neighbouring solids. In rev-vdW-DF2's tests of this slab with Cl, CO and an adatom, a finer k-mesh than the energies' moved an energy of adsorption by up to 0.07 eV (5.8%), a wider cell (where the site was the same) by 0.02 eV (1.8%), and more held layers by 0.10 eV (8.0%), where the percentages are of those energies' mean size. The film is taken to be this form of the crystal, though it may grow in another, or be amorphous.", "method": "Plane-wave PAW DFT in our DFT code. rev-vdW-DF2 made the structures and vibrations, from starts that learned potentials proposed, and r²SCAN+rVV10, optB88-vdW and RPBE are single points on those structures. optB88-vdW is close kin to rev-vdW-DF2, so their agreement shows little, and RPBE has no dispersion, so it binds large fragments too weakly. A star marks what is adsorbed. Each fragment is alone in its cell on a clean face, where a film that grows is crowded and rough. Energies are electronic, with no zero-point energy unless they say so. The slab is Al64Cu24, with its lowest 48 atoms held, in a cell of 1.46 nm² by 25 Å, with a dipole correction. Its k-mesh is 3×3 for structures and 3×3 for energies, which are extrapolated from a Gaussian smearing of 0.2 eV. Each energy had a search for lower electronic states. rev-vdW-DF2's also tested for a magnet, and the other methods have spin only where it found one. Wavenumbers are with the slab held still, so by the reduced mass the stretch of a bond to one of its atoms is too low, by up to about half where that atom is much the lighter. Reactants and products are each at their lowest found, and apart, from runs that aren't among those timed here. Free molecules and solids were relaxed in rev-vdW-DF2 too, in cells and meshes of their own, and each method has one cutoff for them and the slab. Atoms count as bonded within 1.22 times the sum of their covalent radii plus 0.1 Å, and hollows of different stacking aren't told apart.", "search": "The learned potential PET-MAD began 18 scans and 40 guesses with the bonds half made, and refined the lowest, which it also tried at 24 other places. Another learned potential climbed from 32 copies of the lowest tops. DFT tried 4 of the lowest paths, and a lower one may exist. Moves between sites and conformers are taken to be faster than the step. One calculator jumped between all these structures, which is the likely cause of any warning on its trajectory's energy.", "known_errors": ["Against 15 barriers of small molecules on Ru, Rh, Ir and NiAl, derived from measurements (three are those of functionals that match molecular beams, one of them RPBE), the mean absolute error was 0.41 eV (46% of the mean size) in rev-vdW-DF2, 0.50 (55%) in r²SCAN+rVV10, 0.35 (39%) in optB88-vdW and 0.16 (18%) in RPBE. On average rev-vdW-DF2 put the 7 from the gas 0.56 eV (77%) too low, the 5 splittings on the surface 0.29 eV (31%) too low and the 3 recombinations 0.28 eV (22%) too high. In rev-vdW-DF2, 29 differences between them of over 0.2 eV (0.87 on average) were 58% off, and 86% had the right sign. So rev-vdW-DF2 missed our pass mark (0.2 eV and 25%, with differences under 50% off and 85% right in sign). RPBE met it. Trends between faces are barely tested. No measured case had a halogen, a precursor or a large ligand, or was on Mo or a silicide.", "A random 162 steps were searched again on PET-MAD alone, about three times as hard and from another seed. In rev-vdW-DF2 its top was over 0.1 eV lower (about 14% of a typical barrier) in 24, and that much higher in 11. Only 10 of the lower ones were converged saddles that lead to the products, and those were at most 0.5 eV lower.", "As a test of the program alone, VASP made r²SCAN+rVV10 single points on the same structures for 1099 steps of smaller fragments without spin. Its barriers differed from our DFT code's by a mean 0.004 eV (0.6% of their mean size), and by at most 0.03."], "outcome": "The top is a saddle that was converged on DFT's forces, with a negative curvature along its mode. DFT relaxations from its two sides gave the structures before and after it. Those could stop at 0.05 eV/Å, so either may be a shelf and no true minimum.", "top_above_the_reactants_eV": {"rev-vdW-DF2": 1.51, "r²SCAN+rVV10": 1.7, "optB88-vdW": 1.54, "RPBE": 1.43, "range": "0.27 eV, 17% of their mean size (0.19 eV without RPBE)"}, "top_above_the_free_molecule_eV": {"rev-vdW-DF2": -0.31, "r²SCAN+rVV10": -0.4, "optB88-vdW": -0.35, "RPBE": 0.51, "range": "0.91 eV, 232% of their mean size (0.09 eV without RPBE)", "signs": "differ, but only by RPBE's"}, "reaction_energy_eV": {"rev-vdW-DF2": 0.64, "r²SCAN+rVV10": 0.88, "optB88-vdW": 0.6, "RPBE": 0.5, "range": "0.38 eV, 58% of their mean size (0.28 eV without RPBE)", "signs": "agree"}, "rates": {"about": "By transition-state theory, at kT/h over the highest in free energy of the top and the two sides, with no tunnelling, diffusion or count of equivalent paths. Where two fragments meet, a constant is per site, and is to be multiplied by both coverages. The adsorbate's atoms vibrate harmonically on a rigid slab, with imaginary modes and those under 50 cm⁻¹ raised to that, which understates the entropy of what is loosely bound.", "°C": [200, 300, 400], "forward": {"rev-vdW-DF2_zero_point_change_to_the_top_eV": -0.17, "rev-vdW-DF2_prefactor_over_the_top_at_300_°C_per_s": "2.2e+13", "log10_rate_constant_per_s": {"rev-vdW-DF2": [-1.0, 1.5, 3.4], "r²SCAN+rVV10": [-3.1, -0.2, 1.9], "optB88-vdW": [-1.4, 1.3, 3.1], "RPBE": [-0.3, 2.2, 3.9], "range": [2.8, 2.4, 2.0], "range_without_RPBE": [2.1, 1.7, 1.5]}}, "backward": {"rev-vdW-DF2_zero_point_change_to_the_top_eV": -0.02, "rev-vdW-DF2_prefactor_over_the_top_at_300_°C_per_s": "2.6e+12", "log10_rate_constant_per_s": {"rev-vdW-DF2": [3.5, 5.0, 6.1], "r²SCAN+rVV10": [3.9, 5.4, 6.4], "optB88-vdW": [2.6, 4.4, 5.5], "RPBE": [2.8, 4.4, 5.6], "range": [1.3, 1.0, 0.9], "range_without_RPBE": [1.3, 1.0, 0.9]}}, "from_the_gas": {"about": "Of an ideal gas that is trapped at every collision, and then either leaves or takes this step, on 15 sites a nm².", "collisions_per_site_and_s_at_10_Pa": [11000.0, 9700.0, 9000.0], "log10_chance_per_collision": {"rev-vdW-DF2": [-1.1, -1.8, -2.2], "r²SCAN+rVV10": [-0.4, -1.0, -1.6], "optB88-vdW": [-0.8, -1.5, -1.9], "RPBE": [-9.9, -9.0, -8.4], "range": [9.5, 8.0, 6.8], "range_without_RPBE": [0.7, 0.8, 0.6]}}}, "in_rev-vdW-DF2": {"apart": {"CH3C(CH2)NH2*": "C to 1 Al (×2); N to 1 Al", "CH2C(CH2)NH2*": "C to 1 Al (×2)", "H*": "H to 1 Al"}, "along_the_path": {"before": {"eV_against_the_top_on_the_structures_mesh": -0.56, "parting_C5–H7_Å": 1.11, "bonded": "N to 1 Al"}, "top": {"eV_against_the_top_on_the_structures_mesh": 0.0, "parting_C5–H7_Å": 1.58, "bonded": "C to 1 Al; H to 1 Al; N to 1 Al"}, "after": {"eV_against_the_top_on_the_structures_mesh": -0.56, "parting_C5–H7_Å": 2.83, "bonded": "C to 1 Al; H to 2 Al; N to 1 Al"}}, "at_the_top": {"bonds_to_the_slab_Å": {"C1–Al(s)": [2.15], "H7–Al(s)": [1.74], "N9–Al(s)": [2.18]}, "own_bonds_Å": {"C1–C4": 1.44, "C4–C5": 1.38, "C4–N9": 1.45}, "bader_charge_e": -1.05, "bader_charges_e": {"C1": -0.49, "C4": 0.27, "C5": -0.05, "N9": -1.19}, "work_function_eV": {"clean": 4.06, "with_it": 3.58}, "largest_move_of_a_slab_atom_Å": 0.26, "wavenumbers_cm-1": "713i 96 98 108 232 314 359 400 427 509 596 609 675 739 855 900 927 967 997 1037 1090 1156 1283 1380 1426 1564 1566 2947 3037 3044 3134 3299 3401", "structure_Å": "C1 0.00 0.00 2.32; H2 0.67 0.74 2.77; H3 -1.05 0.33 2.39; C4 0.24 -1.34 2.80; C5 1.49 -1.78 3.18; H6 1.66 -2.82 3.45; H7 2.14 -1.80 1.73; H8 2.20 -1.06 3.58; N9 -0.68 -2.34 2.31; H10 -1.66 -2.04 2.41; H11 -0.58 -3.23 2.83; Al(s) 0.25 0.14 0.19; Al(s) 2.34 -1.89 0.01; Al(s) -0.71 -2.89 0.20"}}, "notes": ["No barrier was sought between the gas and its adsorbed state."], "run_times": ["a search for a fragment's poses with the learned potential PET-MAD (99 atoms): 715 s on 16 vCPUs (Intel Xeon).", "a search for a step's saddles with the learned potential PET-MAD (99 atoms): 1,139 s on 16 vCPUs (AMD EPYC).", "rev-vdW-DF2 search for a saddle and its ends in our DFT code, with the learned potential PET-MAD choosing the steps, 2 runs (99 atoms): 2,254 to 2,269 s each on 16 vCPUs (Intel Xeon).", "rev-vdW-DF2 relaxation of a slab in our DFT code (88 atoms): 45 s on 16 vCPUs (AMD EPYC).", "rev-vdW-DF2 single point on a slab in our DFT code, with a search for lower electronic states, 3 runs (88 to 99 atoms): 29 to 384 s each on 16 vCPUs (AMD EPYC).", "r²SCAN+rVV10 single point on a slab in our DFT code, with a search for lower electronic states, 2 runs (88 to 99 atoms): 112 to 294 s each on 16 vCPUs (AMD EPYC, Intel Xeon).", "optB88-vdW single point on a slab in our DFT code, with a search for lower electronic states, 2 runs (88 to 99 atoms): 32 to 50 s each on 16 vCPUs (AMD EPYC).", "RPBE single point on a slab in our DFT code, with a search for lower electronic states, 2 runs (88 to 99 atoms): 34 to 44 s each on 16 vCPUs (AMD EPYC).", "searches for saddles and their ends with a learned potential, and not DFT (99 atoms): 13 s on one shared H100.", "rev-vdW-DF2 force constants of an adsorbate by finite differences in our DFT code, 2 runs (99 atoms): 789 to 1,783 s each on 16 vCPUs (AMD EPYC, Intel Xeon)."]}